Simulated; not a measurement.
{"formula": "Y14Ge4O29F5", "space_group": "P1", "property": "magnetic ground state among collinear orders", "method": {"name": "r²SCAN", "program": "dft", "known_error": "On insulators without a U in our tests, it told rightly whether a magnet has a net moment or is an antiferromagnet in 124 of 135, missed measured ordered moments by 0.4 μB on average, and gave an order to 9 of 22 that really have none. Its competing phases and elements may have used any of our builds. Put on one zero, their energies agreed within 0.13 meV per atom in nine of ten, but about one magnetic run in fifty ended in another state."}, "notes": ["The moments are spins alone, and a site's is that within a sphere whose radius is about 0.4 of its atom's shortest bond.", "A label such as O1 counts that element's sites, in the structure's order.", "Where the moments lie on non-metals, the gap in r²SCAN can be far narrower than a hybrid functional's."], "caution": "Some of these results are doubtful; see the notes after them.", "structure": {"cell": {"a": 5.582, "b": 10.894, "c": 12.131, "alpha": 90.26, "beta": 90.02, "gamma": 79.62}, "sites": [["Y", "1a", 0, 0, 0], ["Y", "1a", -0.0027, 1.0003, 0.2879], ["Y", "1a", 0.0532, 0.3313, 0.6508], ["Y", "1a", 0.1106, 0.6576, 0.9954], ["Y", "1a", 0.1084, 0.6595, 0.2857], ["Y", "1a", 0.1922, 0.0091, 0.6437], ["Y", "1a", 0.4263, 0.1563, 0.1447], ["Y", "1a", 0.5072, 0.504, 0.7906], ["Y", "1a", 0.4919, 0.5045, 0.5011], ["Y", "1a", 0.5516, 0.8293, 0.1422], ["Y", "1a", 0.6173, 0.161, 0.7875], ["Y", "1a", 0.6151, 0.162, 0.5011], ["Y", "1a", 0.6868, 0.505, 0.1425], ["Y", "1a", 0.9091, 0.6593, 0.6434], ["Ge", "1a", 0.0529, 0.3325, 0.3679], ["Ge", "1a", 0.0631, 0.33, 0.9236], ["Ge", "1a", 0.5502, 0.8318, 0.4204], ["Ge", "1a", 0.554, 0.8324, 0.8643], ["O", "1a", 0.1209, 0.1947, 0.0047], ["O", "1a", 0.1247, 0.195, 0.2885], ["O", "1a", 0.1245, 0.6238, 0.805], ["O", "1a", 0.2444, 0.9916, 0.1444], ["O", "1a", 0.2427, 0.5019, 0.6518], ["O", "1a", 0.3019, 0.3318, 0.8269], ["O", "1a", 0.2886, 0.3386, 0.4663], ["O", "1a", 0.3157, 0.8278, 0.961], ["O", "1a", 0.3103, 0.8278, 0.3248], ["O", "1a", 0.3559, 0.6643, 0.1423], ["O", "1a", 0.3676, 0.174, 0.6441], ["O", "1a", 0.4745, 0.5206, 0.3144], ["O", "1a", 0.4892, 0.9695, 0.7859], ["O", "1a", 0.487, 0.9682, 0.501], ["O", "1a", 0.6157, 0.7001, 0.78], ["O", "1a", 0.6157, 0.696, 0.5001], ["O", "1a", 0.6433, 0.1473, 0.3139], ["O", "1a", 0.6393, 0.141, 0.9742], ["O", "1a", 0.7406, 0.4888, 0.6432], ["O", "1a", 0.7483, 0.9937, 0.1438], ["O", "1a", 0.7979, 0.8314, 0.9593], ["O", "1a", 0.791, 0.8327, 0.3244], ["O", "1a", 0.8218, 0.3288, 0.8269], ["O", "1a", 0.8083, 0.3301, 0.4608], ["O", "1a", 0.8639, 0.1656, 0.6436], ["O", "1a", 0.8632, 0.6701, 0.1407], ["O", "1a", 0.9929, 0.4634, 0.0064], ["O", "1a", 1.1033, 0.8189, 0.6452], ["O", "1a", 0.9901, 0.464, 0.2821], ["F", "1a", 0.1191, 0.6289, 0.4698], ["F", "1a", 0.4876, 0.5319, 0.9705], ["F", "1a", 0.5333, 0.337, 0.1339], ["F", "1a", 0.9781, 0.0201, 0.4736], ["F", "1a", 0.9855, 0.0272, 0.8162]], "relaxed_in": "r²SCAN", "starting_structure": "a calculated one from the Materials Project"}, "values": {"magnetic_order": "ferromagnetic", "kind_of_order_is_decided_in_this_method": false, "net_moment_μB_per_formula_unit": 5.0, "magnetisation_T": 0.08, "site_moments_μB": {"O1": 0.06, "O2": 0.08, "O3": 0.68, "O5": 0.3, "O7": 0.04, "O10": 0.05, "O12": 0.78, "O17": 0.76, "O18": 0.78, "O20": 0.08, "O24": 0.03, "O28": 0.8, "O29": 0.06}, "list_of_orders": [{"order": "parallel spins", "energy_meV_per_magnetic_atom": 0}, {"order": "spins opposed in none of the O28–O3 pairs at 2.87 Å, none of the O12–O17 pairs at 4.01 Å, all of the O18–O28 pairs at 5.62 Å and none of the O17–O28 pairs at 5.69 Å", "energy_meV_per_magnetic_atom": 0.1}, {"order": "spins opposed in none of the O28–O3 pairs at 2.87 Å, none of the O12–O17 pairs at 4.01 Å, none of the O18–O28 pairs at 5.62 Å and all of the O17–O28 pairs at 5.69 Å", "energy_meV_per_magnetic_atom": 0.1}, {"order": "spins opposed in all of the O28–O3 pairs at 2.87 Å, none of the O12–O17 pairs at 4.01 Å, all of the O18–O28 pairs at 5.62 Å and all of the O17–O28 pairs at 5.69 Å", "energy_meV_per_magnetic_atom": 6.8}]}, "ground_state": {"method": "r²SCAN", "program": "dft", "energy_above_hull_meV_per_atom": 108}, "notes_on_the_results": {"notes": ["By their coarse meshes of k-points, the list's energies can be several meV off.", "The crystal's relaxation moved far from the starting structure.", "Started from a learned potential's guess instead, DFT relaxes the crystal into another form, with space group P1 and 13.96 Å³ per atom, which is 32 meV per atom lower, and which the energy above the hull doesn't count. That form is ferromagnetic, with moments of up to 0.79 μB within atomic spheres.", "The magnetic order is undecided, since the lowest states are too close to rank with confidence. One of them has opposed spins and no net moment, and the values are for another.", "This is the lowest state found from 42 collinear starts. The list's distances and energies, per magnetic atom, are from rougher runs with fewer k-points, on the structure relaxed from parallel spins. With the full k-points, and relaxed only where that promised a gain, the best other state lies 0.1 meV per magnetic atom higher. In the rougher runs, an opposed order at +2.4 meV per magnetic atom has a gap in r²SCAN that is 0.28 eV wider than parallel spins'. The list leaves out further states, from +0.2 up. The atoms that count as magnetic here are 17% of the O."]}}